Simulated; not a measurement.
{"formula": "K2BiAlTe4", "space_group": "I-42m", "property": "band gap", "method": {"name": "HSE06, without phonons or spin–orbit coupling, but for the values that name the coupling", "program": "dft", "known_error": "In our tests on 56 compounds of Tl, Pb or Bi, HSE06 without spin–orbit coupling missed the measured gap by 0.5 eV on average, and was usually too wide."}, "notes": ["HSE06's band edges were sought on its k-mesh, at points where the ground state's bands lie at or near their edges, and where its own levels pointed to a narrower gap. So a place that symmetry doesn't fix is usually taken from those bands, and is only rough.", "The change that spin–orbit coupling makes to the gap is from HSE06 made self-consistent with it.", "In our tests on 16 gaps under 4 eV, HSE06 with the coupling was 0.2 eV narrower than measured on average, and it can be 1 eV narrower in an ionic crystal.", "Coordinates of k are in the reciprocal axes of the conventional cell."], "values": {"band_gap_eV": 1.14, "gap_type": "indirect", "valence_top_at": "near k = (0.01, 0.01, 0.19)", "conduction_bottom_at": "zone-boundary point k = (0.5, 0, 0.5)", "least_direct_gap_eV": 1.86, "least_direct_gap_at": "zone-boundary point k = (0.5, 0, 0.5)", "band_gap_with_spin_orbit_eV": 0.71, "least_direct_gap_with_spin_orbit_eV": 1.45}, "structure": {"cell": {"a": 8.567, "c": 7.511}, "sites": [["K", "4c", 0, 0.5, 0], ["Bi", "2a", 0, 0, 0], ["Al", "2b", 0, 0, 0.5], ["Te", "8i", 0.1752, 0.1752, 0.2873]], "relaxed_in": "r²SCAN+rVV10", "starting_structure": "a calculated one from the Alexandria database"}, "ground_state": {"method": "r²SCAN+rVV10", "program": "dft", "energy_above_hull_meV_per_atom": 60, "band_gap_eV": 0.95, "band_gap_with_spin_orbit_eV": 0.55, "magnetic_order": "none"}, "run_times": {"this_property": ["HSE06 single point with band energies, 2 runs (8 atoms): 34 s (3×3×3 k-mesh, bands at 4 k-points) and 43 s (4×4×4 k-mesh, bands at 1 k-point) on 16 vCPUs (Intel Xeon).", "HSE06+SOC single point with band energies (8 atoms, 3×3×3 k-mesh, bands at 4 k-points): 5.2 min on 16 vCPUs (Intel Xeon).", "Together these used 1.7 vCPU-hours."]}}